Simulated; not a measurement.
{"material": "amorphous ZrSiO₄", "defect": "N in place of O", "method": "These results are calculated by density functional theory, in the hybrid HSE06 unless a key names another functional. The film is modelled by 6 periodic cells, with no surface, which were chosen from 8 for a low energy, a wide gap and few dangling bonds. First the learned potential PET-MAD-S 1.6 quenched them from the melt at about 70 K/ps, with springs to keep hot anions from pairing. r²SCAN then aged each by keeping whichever of over 100 local disturbances lowered it, and r²SCAN+rVV10 relaxed it to zero stress. Plain r²SCAN then relaxed its atoms once more. Each site is a random O atom of a cell. The film only relaxes about the defect, and isn't melted or annealed with it, so an impurity that was there during growth may be bonded otherwise. Our plane-wave PAW DFT code relaxed each charge at fixed volume and spin, first in r²SCAN (500 eV) from distorted starts and from the neighbouring charges' structures, and then in HSE06 (450 eV) from the best of those, at Γ. Spin–orbit coupling and zero-point motion are left out. Charged cells have Kumagai and Oba's correction, and vertical levels that of Gake et al., both in our own code, with the film's dielectric constants from perturbation theory in r²SCAN, at Γ in one to three of its cells.", "known_error": "In our tests, mostly on vacancies, H and main-group guests in oxides and nitrides, a site's thermodynamic level in HSE06 moved by 0.05 eV in VASP at the same structures (root mean square), by 0.2 in a cell four times as large, and by 0.2 with 60% more starts, which moved a mean of six sites by 0.1. Most hardly moved, and a few by 1 eV or more. Those starts moved HSE06's vertical levels by 0.4 eV, and formation energies in both HSE06 and r²SCAN by 0.2, apart from two sites in Si₃N₄. Where we compared them, HSE06's gaps of such cells lay from about 1.5 eV under measured ones (SiO₂ and AlN) to about 1 over (Nb₂O₅), so whether a level near an edge is in a real film's gap isn't settled.", "check_against_measurements": "In HSE06, eleven vertical levels in amorphous oxides were 0.9 eV from measured absorption, photoemission and detrapping energies (root mean square), which misses our bar of 0.6, though an absorption also has the attraction that these leave out. The error in a change was 1.2 eV, against 2.1 for predicting none. HSE06's thermodynamic levels in two silicate glasses failed against redox potentials in melts: under 80% of pairs were in order, and changes were worse than predicting none. A melt compensates each charge and these cells don't, and the errors follow the defect's charge, by about 1 eV for each unit.", "definitions": "A level is the Fermi level at which two relaxed charges are equal in energy, whatever barrier lies between them. A vertical level keeps the atoms of its first charge, and has no attraction between electron and hole. Each method's edges are its own highest filled and lowest empty levels of the same cell with nothing added. They can be tail states, and they and the film's own traps can lie on the miscoordinated atoms that a fast quench leaves. U is the level at which a charge gains an electron less that at which it loses one. It is given only at sites where every carrier is on or beside the defect, so its mean needn't be the difference of the mean levels. A carrier counts as spread if under about half of it lies in a sphere of 15 atoms' volume. So small a cell can't hold a shallow, hydrogen-like state. A state with no unpaired electron is spin-restricted. Each method has its own state of each charge, which is the lowest that it found, except that one with a spread carrier has to be 0.7 eV lower to count, and one with a carrier trapped elsewhere 0.5 eV. Charges that weren't tried can be lower, as the film itself can trap further carriers. A bond is any contact within 0.45 Å of the covalent radii's sum that no third atom bridges at over 80°. Formation energies have the Fermi level at the method's own valence edge, and exchange atoms with N₂ molecules and O₂ molecules. They leave out what the glass itself gained, where undoing the defect shows a gain. An atom's spin or share is that in its Voronoi cell.", "charges_tried": ["+1", "0", "−1"], "site": "1 of 6", "place_angstrom": [10.28, 8.83, 6.35], "bonds_of_the_O_that_was_there_in_r2scan": "Si at 1.61, Zr at 2.12, Zr at 2.39 Å", "the_host_cells_atoms_by_number_of_bonds_in_r2scan": {"O": {"2": 33, "3": 36, "4": 3}, "Si": {"4": 18}, "Zr": {"5": 2, "6": 8, "7": 8}}, "structure_before_relaxing_made_from_the_r2scan_host": {"lattice_angstrom": [[11.084, 0.265, -0.068], [0.266, 10.973, -0.042], [-0.077, -0.032, 11.637]], "positions_angstrom": {"O1": [9.82, 7.13, 3.69], "O2": [6.81, 10.39, -0.11], "O3": [0.65, 6.3, 7.88], "O4": [3.04, 5.74, 3.39], "O5": [5.1, 5.88, 1.93], "O6": [3.77, 9.4, 2.96], "O7": [9.84, 10.8, 1.28], "O8": [6.15, 8.23, 4.03], "O9": [10.54, 1.87, 10.4], "O10": [9.14, 4.56, 3.2], "O11": [3.61, 0.54, 6.44], "O12": [2.41, 5.33, 5.92], "O13": [9.44, 2.36, 5.81], "O14": [3.63, 9.75, 8.67], "O15": [0.62, 1.64, 1.38], "O16": [1.26, 1.11, 7.42], "O17": [5.19, 9.36, 6.3], "O18": [3.4, 1.99, 8.78], "O19": [8.19, 1.02, 10.53], "O20": [6.31, 7.93, 1.06], "O21": [9.7, 0.48, 8.25], "O22": [0.41, 2.14, 4.1], "O23": [9.75, 4.09, 0.67], "O24": [5.47, 8.5, 10.26], "O25": [9.22, 1.44, 3.34], "O26": [6.6, 11.03, 8.93], "O27": [5.15, 2.72, 3.49], "O28": [2.81, 7.47, 1.52], "O29": [5.91, 5.91, 10.99], "O30": [4.7, 3.52, 0.77], "O31": [2.58, 11.62, 3.25], "O32": [2.23, 10.15, 1.15], "O33": [3.21, 5.61, 11.14], "O34": [-0.2, 10.83, 5.17], "O35": [10.44, 7.26, 10.0], "O36": [5.66, 1.77, 10.92], "O37": [8.77, 8.61, 8.5], "O38": [7.02, 0.33, 2.56], "O39": [8.23, 7.01, 6.43], "O40": [6.8, 1.05, 5.56], "O41": [7.72, 5.67, 1.35], "O42": [0.64, 8.27, 0.5], "O43": [2.64, 7.86, 10.18], "O44": [11.5, 5.07, 9.98], "O45": [0.98, 8.96, 3.02], "O46": [5.12, 11.03, 4.19], "O47": [3.79, 7.74, 5.06], "O48": [7.5, 3.05, 1.66], "O49": [4.28, 0.6, 1.42], "O50": [0.59, 4.91, 3.74], "O51": [8.47, 2.7, 8.61], "O52": [1.67, 10.47, 10.31], "O53": [1.19, 5.09, 0.95], "O54": [7.66, 9.38, 6.22], "O55": [7.71, 4.5, 6.45], "O56": [4.53, 4.56, 9.02], "O57": [5.95, 7.52, 7.99], "O58": [5.62, 3.04, 6.74], "O59": [8.12, 8.2, 10.94], "O60": [3.11, 2.89, 6.31], "O61": [2.38, 3.17, 2.58], "O62": [5.27, 5.6, 5.72], "O63": [3.52, 6.6, 7.83], "O64": [8.94, 9.84, 3.62], "O65": [9.41, 5.48, 8.22], "O66": [10.05, 5.34, 5.6], "O67": [1.21, 8.91, 8.28], "O68": [1.12, 7.1, 4.92], "O69": [1.86, 9.39, 5.95], "O70": [2.33, 3.05, 11.3], "O71": [10.15, 9.88, 10.37], "Si72": [9.38, 8.56, 10.0], "Si73": [1.81, 5.68, 4.46], "Si74": [3.42, 10.78, 2.12], "Si75": [9.24, 1.53, 9.41], "Si76": [8.89, 5.51, 6.68], "Si77": [2.78, 1.64, 7.34], "Si78": [8.79, 8.51, 6.91], "Si79": [10.12, 5.56, 3.99], "Si80": [6.32, 6.26, 0.89], "Si81": [6.64, 0.58, 10.47], "Si82": [10.74, 6.03, 8.91], "Si83": [1.71, 8.65, 1.64], "Si84": [10.19, 1.62, 4.61], "Si85": [8.52, 4.29, 1.71], "Si86": [2.29, 9.29, 9.44], "Si87": [1.38, 1.95, 2.82], "Si88": [8.92, 11.12, 2.53], "Si89": [6.65, 8.75, 11.36], "Zr90": [0.4, 3.31, -0.05], "Zr91": [5.95, 7.39, 5.97], "Zr92": [6.93, 10.21, 4.43], "Zr93": [1.34, 6.52, 11.27], "Zr94": [3.6, 9.84, 5.12], "Zr95": [5.77, 2.05, 1.76], "Zr96": [4.45, 6.58, 9.76], "Zr97": [10.69, 8.82, 4.27], "Zr98": [4.88, 1.88, 5.24], "Zr99": [4.35, 7.42, 3.09], "Zr100": [1.96, 7.36, 6.81], "Zr101": [3.2, 4.63, 1.51], "Zr102": [4.08, 3.05, 10.37], "Zr103": [0.37, 10.51, 7.14], "Zr104": [11.0, 0.06, 11.61], "Zr105": [4.13, 4.61, 6.97], "Zr106": [7.69, 2.56, 6.78], "Zr107": [5.52, 9.49, 8.31], "N108": [10.28, 8.83, 6.35]}}, "gap_in_hse06_ev": 5.65, "gap_in_r2scan_ev": 4.43, "levels": [{"charges": "+1/0", "above_valence_edge_in_hse06_ev": 1.96, "below_conduction_edge_in_hse06_ev": 3.69, "above_valence_edge_in_r2scan_ev": 1.02}, {"charges": "0/−1", "above_valence_edge_in_hse06_ev": 1.74, "below_conduction_edge_in_hse06_ev": 3.91, "above_valence_edge_in_r2scan_ev": 1.03}, {"charges": "+1/−1", "above_valence_edge_in_hse06_ev": 1.85, "below_conduction_edge_in_hse06_ev": 3.8, "above_valence_edge_in_r2scan_ev": 1.03}], "vertical_levels": [{"from_charge": "0", "to_charge": "−1", "above_valence_edge_in_hse06_ev": 3.23, "below_conduction_edge_in_hse06_ev": 2.42}, {"from_charge": "−1", "to_charge": "0", "above_valence_edge_in_hse06_ev": 0.48, "below_conduction_edge_in_hse06_ev": 5.18}], "u_by_charge_in_hse06_ev": {"0": -0.22}, "gained_by_the_glass_itself_in_r2scan_ev": 0.02, "states_in_hse06": [{"charge": "+1", "unpaired_electrons": 0, "carriers": "on or beside the defect", "lowest_of_the_charges_tried_at_fermi_levels": "below 1.85 eV", "formation_energy_in_hse06_ev": 3.39, "formation_energy_in_r2scan_ev": 4.2, "correction_included_in_hse06_ev": 0.13, "bonds_of_the_added_N": "O at 1.47, Si at 1.71, Zr at 2.39, Zr at 2.56 Å", "new_bonds_between_anions": ["O3–N108 at 1.46 Å"], "other_minima": [{"uncorrected_energy_over_this_in_hse06_ev": 1.22, "unpaired_electrons": 2, "carriers": "some trapped elsewhere in the film"}], "unpaired_electrons_tried_in_either_method": [0, 2], "starts": {"HSE06": 2, "r²SCAN": 17}, "largest_force_ev_per_angstrom": 0.018, "relaxed_positions_of_atoms_that_moved_over_0.15_angstrom": {"O2": [6.74, 10.56, -0.15], "O3": [0.08, 7.0, 7.29], "O4": [3.05, 5.62, 3.53], "O6": [3.69, 9.34, 3.19], "O7": [9.76, 10.8, 1.08], "O8": [6.06, 7.99, 4.07], "O11": [3.81, 0.58, 6.54], "O12": [2.23, 5.33, 6.04], "O14": [3.8, 9.73, 8.59], "O15": [0.53, 1.36, 1.45], "O17": [5.71, 9.38, 6.26], "O18": [3.35, 2.59, 8.43], "O21": [9.87, 0.54, 8.26], "O24": [5.64, 8.57, 10.2], "O25": [9.33, 1.3, 3.29], "O26": [6.49, 11.21, 8.88], "O28": [2.76, 7.36, 1.67], "O30": [4.39, 3.48, 0.83], "O31": [2.7, 11.72, 3.23], "O32": [2.29, 10.03, 1.25], "O34": [-0.25, 10.7, 5.28], "O35": [10.24, 7.42, 9.79], "O36": [5.55, 1.92, 10.9], "O37": [8.41, 8.81, 8.49], "O42": [0.77, 8.26, 0.3], "O43": [2.93, 7.91, 10.25], "O44": [12.01, 5.77, 9.27], "O45": [0.7, 8.85, 2.88], "O47": [3.87, 7.73, 5.38], "O48": [7.4, 3.12, 1.55], "O49": [4.35, 0.44, 1.49], "O52": [1.83, 10.45, 10.31], "O53": [1.19, 5.15, 0.69], "O54": [8.34, 9.52, 5.88], "O56": [4.74, 4.64, 9.03], "O57": [5.76, 7.43, 7.99], "O59": [8.15, 8.4, 11.04], "O60": [3.11, 2.84, 5.95], "O61": [1.89, 3.21, 2.17], "O62": [5.11, 5.46, 5.8], "O63": [3.35, 6.45, 7.94], "O64": [8.93, 9.77, 3.4], "O67": [1.43, 8.84, 8.32], "O68": [1.22, 7.19, 4.83], "O69": [2.08, 9.49, 6.01], "O70": [2.09, 3.0, 10.89], "O71": [10.17, 9.96, 10.21], "Si72": [9.25, 8.72, 9.93], "Si77": [2.81, 1.74, 7.16], "Si81": [6.57, 0.76, 10.42], "Si82": [10.72, 6.41, 8.62], "Si86": [2.51, 9.3, 9.47], "Si89": [6.66, 8.92, 11.42], "Zr90": [0.49, 3.12, 0.32], "Zr91": [5.93, 7.15, 6.0], "Zr93": [1.48, 6.53, 11.0], "Zr94": [3.9, 9.85, 5.31], "Zr96": [4.63, 6.63, 9.67], "Zr99": [4.3, 7.36, 3.24], "Zr100": [2.16, 7.46, 6.72], "Zr101": [3.12, 4.83, 1.51], "Zr102": [3.95, 3.3, 10.38], "Zr103": [0.51, 10.46, 7.21], "Zr105": [3.99, 4.45, 7.09], "Zr107": [5.69, 9.51, 8.32], "N108": [10.52, 8.45, 6.65]}}, {"charge": "0", "unpaired_electrons": 1, "carriers": "on or beside the defect", "formation_energy_in_hse06_ev": 5.35, "formation_energy_in_r2scan_ev": 5.22, "bonds_of_the_added_N": "Si at 1.70, Zr at 2.19, Zr at 2.35 Å", "atoms_with_most_spin": [{"atom": "N108", "spin": 0.82}], "unpaired_electrons_tried_in_either_method": [1], "starts": {"HSE06": 1, "r²SCAN": 15}, "largest_force_ev_per_angstrom": 0.024, "relaxed_positions_of_atoms_that_moved_over_0.15_angstrom": {"O3": [0.5, 6.41, 7.83], "O18": [3.34, 2.55, 8.47], "O33": [3.24, 5.47, 11.06], "O42": [0.71, 8.12, 0.46], "O56": [4.75, 4.66, 9.03], "O60": [3.12, 2.89, 5.99], "O62": [5.2, 5.57, 5.86], "O63": [3.41, 6.51, 7.92], "O70": [2.24, 2.92, 11.06], "Si77": [2.76, 1.77, 7.17], "Zr102": [4.03, 3.25, 10.38], "Zr105": [4.07, 4.5, 7.06]}}, {"charge": "−1", "unpaired_electrons": 0, "lowest_of_the_charges_tried_at_fermi_levels": "above 1.85 eV", "formation_energy_in_hse06_ev": 7.09, "formation_energy_in_r2scan_ev": 6.25, "correction_included_in_hse06_ev": 0.14, "bonds_of_the_added_N": "Si at 1.65, Zr at 2.07, Zr at 2.26, Zr at 2.76 Å", "unpaired_electrons_tried_in_either_method": [0], "starts": {"HSE06": 2, "r²SCAN": 9}, "largest_force_ev_per_angstrom": 0.028, "relaxed_positions_of_atoms_that_moved_over_0.15_angstrom": {"N108": [10.42, 8.79, 6.35]}}]}